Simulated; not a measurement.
{"formula": "Bi2Te3", "space_group": "R3m", "property": "Seebeck coefficient against doping and temperature", "of": {"carriers": "electrons"}, "method": {"name": "Boltzmann equation at a constant relaxation time, on r²SCAN's bands with spin–orbit coupling and without rVV10", "program": "The DFT code and BoltzTraP2 26.3.1", "known_error": "In our tests on 18 doped crystals with gaps under 1 eV in r²SCAN, it missed 76 measured coefficients by 24 μV/K in the median, and nine in ten by under 100. Our checks add no k-points between the lines that a note describes, so a value can occasionally be off by several times what they show, above all where many bands cross near an edge, as in a supercell."}, "notes": ["The undoped values hang on the gap, and the coefficient above all on the assumption that electrons and holes have the same relaxation time.", "Each mass is that of one parabolic band with as many electrons and the same conductivity or Seebeck coefficient. Those are of the electrons alone, and count the undoped crystal's own among them.", "While one sign of carrier conducts, the coefficient depends on how the relaxation time changes with energy, and not on its length. The second set of values has scattering in proportion to the density of states, which in doped crystals missed measurements by more, nearly always falling short, and sometimes had the wrong sign.", "Doping only moves the Fermi level in the static crystal's bands, which is crude at 10²¹ per cm³. Phonon drag and polarons are left out, and whether the crystal can be so doped or so heated isn't calculated.", "The remaining notes are on the crystal's structure and ground state.", "The ground state's two gaps alone don't show whether spin–orbit coupling has inverted the bands.", "Without spin–orbit coupling, the gap in r²SCAN+rVV10 of a compound of Pb, Bi or Po can be far wider than the real one, as it is in PbTe and Bi₂Te₃.", "With spin–orbit coupling a gap in r²SCAN+rVV10 is usually too narrow, unless the bands are inverted, so it needn't be nearer the real one than the gap without."], "caution": "Some of these results are doubtful; see the notes after them.", "values": {"net_doping_per_cm3": [1e+18, 1e+19, 1e+20, 1e+21], "seebeck_coefficient_microvolt_per_K": {"300 K": [-354, -223, -67, null], "600 K": [-94, -172, -117, null], "900 K": [-52, -78, -138, null]}, "seebeck_coefficient_with_scattering_by_density_of_states_microvolt_per_K": {"300 K": [-357, -187, -50, null], "600 K": [-231, -217, -89, null], "900 K": [-175, -172, -110, null]}, "seebeck_coefficient_by_axis_microvolt_per_K": {"a": {"300 K": [-365, -224, -65, null], "600 K": [-130, -190, -114, null], "900 K": [-87, -106, -136, null]}, "c": {"300 K": [null, -169, -140, null], "600 K": [299, 143, -194, null], "900 K": [227, 188, -169, null]}}, "conductivity_over_relaxation_time_1e18_per_ohm_m_s": {"300 K": [0.11, 0.97, 8.4, null], "600 K": [1.1, 1.5, 8.1, null], "900 K": [3.6, 3.8, 8.2, null]}, "conductivity_over_relaxation_time_by_axis_1e18_per_ohm_m_s": {"a": {"300 K": [0.17, 1.4, 12, null], "600 K": [1.5, 2.1, 12, null], "900 K": [4.8, 5.2, 12, null]}, "c": {"300 K": [0.014, 0.08, 0.61, null], "600 K": [0.28, 0.23, 0.92, null], "900 K": [1.2, 1.1, 1.5, null]}}, "undoped_seebeck_coefficient_microvolt_per_K": {"300 K": -148, "600 K": -80, "900 K": -49}, "undoped_seebeck_coefficient_with_scattering_by_density_of_states_microvolt_per_K": {"300 K": -378, "600 K": -231, "900 K": -176}, "undoped_seebeck_coefficient_by_axis_microvolt_per_K": {"a": {"300 K": -193, "600 K": -118, "900 K": -84}, "c": {"300 K": 347, "600 K": 312, "900 K": 231}}, "undoped_conductivity_over_relaxation_time_1e18_per_ohm_m_s": {"300 K": 0.053, "600 K": 1.1, "900 K": 3.6}, "undoped_conductivity_over_relaxation_time_by_axis_1e18_per_ohm_m_s": {"a": {"300 K": 0.073, "600 K": 1.5, "900 K": 4.8}, "c": {"300 K": 0.013, "600 K": 0.29, "900 K": 1.2}}, "undoped_carriers_of_each_sign_per_cm3": {"300 K": 3.7e+17, "600 K": 8.6e+18, "900 K": 3.2e+19}, "fermi_level_above_the_conduction_band_bottom_eV": {"300 K": [-0.06, 0.0, 0.13, null], "600 K": [-0.06, -0.03, 0.12, null], "900 K": [-0.03, -0.02, 0.1, 0.49]}, "conductivity_mass_in_electron_masses": {"300 K": [0.29, 0.29, 0.33, null], "600 K": [0.32, 0.32, 0.35, null], "900 K": [0.35, 0.36, 0.38, null]}, "seebeck_mass_in_electron_masses": {"300 K": [0.55, 0.54, 0.49, null], "600 K": [0.51, 0.51, 0.48, null], "900 K": [0.49, 0.49, 0.49, null]}, "highest_power_factor_over_relaxation_time_1e10_W_per_m_K2_s": {"300 K": 5.5, "600 K": 14, "900 K": null}, "doping_at_that_power_factor_per_cm3": {"300 K": 2e+19, "600 K": 9e+20, "900 K": null}, "seebeck_coefficient_at_that_power_factor_microvolt_per_K": {"300 K": -155, "600 K": -57, "900 K": null}, "with_a_coefficient_of_at_least_100_microvolt_per_K": {"highest_power_factor_over_relaxation_time_1e10_W_per_m_K2_s": {"600 K": 12, "900 K": null}, "doping_at_that_power_factor_per_cm3": {"600 K": 7e+19, "900 K": null}, "seebeck_coefficient_at_that_power_factor_microvolt_per_K": {"600 K": -142, "900 K": null}}, "gap_of_these_bands_eV": 0.22}, "structure": {"cell": {"a": 4.371, "c": 32.132}, "sites": [["Bi", "3a", 0, 0, 0], ["Bi", "3a", 0, 0, 0.13], ["Te", "3a", 0, 0, 0.2799], ["Te", "3a", 0, 0, 0.5169], ["Te", "3a", 0, 0, 0.7318]], "relaxed_in": "r²SCAN+rVV10", "starting_structure": "a calculated one from the Alexandria database"}, "ground_state": {"method": "r²SCAN+rVV10", "program": "dft", "energy_above_hull_meV_per_atom": 10, "magnetic_order": "none"}, "notes_on_the_results": {"notes": ["The undoped crystal's own electrons and holes change the coefficient by 10 μV/K or more up to 10¹⁸ per cm³ at 300 K, up to 10¹⁹ at 600 K and up to 10²⁰ at 900 K, and the second set's often at heavier doping and lower temperature too. Those values hang on the gap, and on giving electrons and holes the same relaxation time. r²SCAN usually makes a gap too narrow. HSE06 gives these bands a gap of 0.25 eV.", "The bands have a gap of 0.22 eV, against a gap of 0.60 eV without spin–orbit coupling.", "Within 0.3 eV of their bottom, the conduction bands have minima at a point near k = (0, 0, 0.56) (2 valleys). Here k is in the reciprocal axes of the conventional cell. Valleys with a barrier of under 15 meV between them count as one. Where two bands cross, the interpolation can make the crossing look like a valley.", "The sums count the calculated bands' states within 1.2 eV of the band edges, with BoltzTraP2's limit on the Fermi function's argument (fd._FD_XMAX) set to 60. For the second set, our script finds the mean squared velocity at each energy in bins of 0.005 meV, on up to eight randomly shifted k-meshes.", "BoltzTraP2 interpolated the bands from 2,022 k-points that symmetry leaves distinct, and misses further points near the edges by about 1 meV. The crystal's lattice planes lie up to 10.7 Å apart, so each k-point near a band edge was put on a line of 16 across the zone, at right angles to those planes. As a check, the sums were repeated with lines of half as many, and with a Fourier series that is smoother from one line to the next, and on a coarser mesh of the interpolated bands, each time with other random shifts. That changes the given tables of Seebeck coefficients and conductivities by 5% or less, with a coefficient's size taken as at least 86 μV/K and at most 500. Any that it changes by over 5%, or doesn't give, is null, as is an axis's coefficient wherever its conductivity is. So is any mass or power factor that rests on one, or itself changes by over 10%, or whose best doping isn't settled.", "A Seebeck coefficient is also null where the Fermi level would lie over 0.5 eV beyond the gap, which wasn't calculated.", "The values without an axis are for grains of all orientations side by side. It can conduct under 5% as well along c as it does at best, so the coefficient there is of little use, and a few carriers of the other sign can set it.", "The highest power factor is sought among the dopings of 10¹⁷ to 10²¹ per cm³ that give the coefficient the carriers' own sign, and leave the Fermi level within 0.5 eV of the gap. At 600 K it is still rising at one of those limits. At 600 K its coefficient is under 100 μV/K in size, so the carriers' own conduction of heat would leave a poor thermoelectric.", "The remaining notes are on the crystal's structure and ground state.", "The crystal lies 10 meV per atom above another structure of this formula, a measured one (COD 9012064) in space group R-3m."]}, "run_times": {"this_property": ["r²SCAN single point, 2 runs (5 atoms): 6 s (64 k-points) and 12 s (338 k-points) on 4 vCPUs (AMD EPYC).", "r²SCAN single point with band energies, 2 runs (5 atoms, 144 k-points): 9 s (bands at 8 k-points) and 17 s (bands at 94 k-points) on 4 vCPUs (AMD EPYC).", "r²SCAN+SOC single point with band energies, 3 runs (5 atoms, 121 k-points): from 13 s (bands at 42 k-points) to 39 s (bands at 243 k-points) on 16 vCPUs (AMD EPYC), summing to 77 s.", "r²SCAN+SOC single point with band energies (5 atoms, 121 k-points, bands at 8 k-points): 16 s on 4 vCPUs (AMD EPYC).", "r²SCAN+SOC single point with band energies, 7 runs (5 atoms, 121 k-points): from 2.7 min to 10 min (both of those: bands at 230 k-points) on 4 vCPUs (Intel Xeon), summing to 39 min.", "BoltzTraP2, band interpolation and Boltzmann transport, 4 runs (5 atoms, 14 bands): from 80 s to 2.8 min (both of those: 2,022 irreducible k-points) on 4 vCPUs, summing to 7.9 min.", "BoltzTraP2, band interpolation and search for valleys (5 atoms, 14 bands, 415 irreducible k-points): 23 s on 4 vCPUs (AMD EPYC).", "Together these used 3.6 vCPU-hours."]}}